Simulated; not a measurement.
{"formula": "Cs2AgBiCl6", "space_group": "Fm-3m", "property": "effective masses", "method": {"name": "r²SCAN+rVV10 without spin–orbit coupling or phonons, as the bare bands' conductivity masses, averaged over each edge's carriers at 300 K", "program": "The DFT code and BoltzTraP2 26.3.1", "known_error": "Without spin–orbit coupling, masses in compounds of Tl, Pb, Bi, Po or At can be far off, and in our tests on two lead chalcogenides were about four times the measured ones or more."}, "notes": ["The distance to the next band is the least at one k-point, among the states within 0.1 eV of the edge.", "Spin–orbit coupling on its heavy atoms can change the masses markedly.", "The remaining notes are on the crystal's structure and ground state.", "r²SCAN+rVV10 puts Cu's and Ag's filled d levels too high, so such a compound's gap is typically 1 to 2 eV too narrow, and can close.", "With spin–orbit coupling a gap in r²SCAN+rVV10 is usually too narrow, so it needn't be nearer the real one than the gap without."], "caution": "Some of these results are doubtful; see the notes after them.", "structure": {"cell": {"a": 10.719}, "sites": [["Cs", "8c", 0.25, 0.25, 0.25], ["Ag", "4a", 0, 0, 0], ["Bi", "4b", 0.5, 0.5, 0.5], ["Cl", "24e", 0.2486, 0, 0]], "relaxed_in": "r²SCAN+rVV10", "starting_structure": "a measured one from the Crystallography Open Database"}, "values": {"electron_mass_mₑ": 0.39, "electron_density_of_states_mass_mₑ": 0.98, "effective_density_of_conduction_states_at_300_K_per_cm3": 2.5e+19, "conduction_bottom_at": "L", "distance_to_the_next_conduction_band_eV": 1.74, "hole_mass_mₑ": 0.46, "hole_density_of_states_mass_mₑ": 1.2, "effective_density_of_valence_states_at_300_K_per_cm3": 3.2e+19, "valence_top_at": "X", "distance_to_the_next_valence_band_eV": 0.66}, "ground_state": {"method": "r²SCAN+rVV10", "program": "dft", "energy_above_hull_meV_per_atom": 0, "magnetic_order": "none"}, "notes_on_the_results": {"notes": ["With spin–orbit coupling the conduction bottom is at Γ, so the electrons' masses may differ from these."]}, "run_times": {"this_property": ["r²SCAN+rVV10 single point with band energies (10 atoms, 3×3×3 k-mesh, bands at 16 k-points): 8 s on 4 vCPUs (AMD EPYC).", "r²SCAN+rVV10 single point with band energies, 5 runs (10 atoms, 3×3×3 k-mesh): from 8 s (bands at 166 k-points) to 16 s (bands at 320 k-points) on 16 vCPUs (AMD EPYC), summing to 61 s.", "BoltzTraP2, band interpolation and Boltzmann transport (10 atoms, 2 bands, 379 irreducible k-points): 11 s on 4 vCPUs (Intel Xeon).", "Together these used 18 vCPU-minutes."]}}